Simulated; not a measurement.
{"formula": "SrCa(CO3)2", "space_group": "Pmc2_1", "property": "point defect", "of": {"defect": "N on O's site", "site": ["O", "4c", 0.211, 0.4923, 0.041]}, "method": {"name": "r²SCAN supercell at one k-point, searched from several starting structures in PBEsol, corrected for its size, and set against HSE06's band edges", "program": "VASP 6.6.1, with our DFT code for the band edges and the permittivity, and pydefect 0.10.1 for the correction", "known_error": "Twenty-four acceptors' levels were 0.26 eV from measured ones on average, and mostly too deep; formation energies were 0.5 eV off for Schottky and Frenkel pairs, nearly all in halides, and a like calculation of neutral oxygen vacancies was 0.8 eV off."}, "notes": ["The remaining notes are on the crystal's structure and ground state.", "The gap in r²SCAN is typically 20 to 30% too narrow, by our tests."], "caution": "Some of these results are doubtful; see the notes after them.", "values": {"host_band_gap_eV": 6.79, "stable_charges": [0, -1], "further_charges_may_be_stable": true, "transition_levels": [{"charges": "0/-1", "above_valence_band_eV": 2.89, "below_conduction_band_eV": 3.9}], "formation_energy_with_fermi_level_at_valence_band_top_eV": {"0": 2.53, "-1": 5.42}, "formation_energy_with_fermi_level_in_mid_gap_eV": 2.03, "growth_for_these_energies": {"favours_the_defect": "most", "chemical_potentials_from_elements_at_0_K_eV": {"N": -1.03, "O": -2.87}, "in_equilibrium_with": ["elemental C", "N₂ gas at 1000 K and 1 bar", "solid CaCO₃ from the Materials Project", "solid CaO from the Materials Project"]}, "unpaired_electrons": {"0": 1, "-1": 0}, "capture_of_a_carrier": {"charge_before": 0, "captures": "electron", "zero_phonon_line_eV": 3.9, "relaxation_energy_eV": 1.32, "mean_phonon_energy_meV": 92, "huang_rhys_factor": 14.4, "classical_barrier_to_nonradiative_capture_eV": 1.26, "emission_peak_if_radiative_eV": 2.58, "emission_width_at_300_K_eV": 0.84}}, "structure": {"cell": {"a": 5.246, "b": 6.393, "c": 7.343}, "sites": [["Sr", "2a", 0, 0.1115, 0], ["Ca", "2b", 0.5, 0.4823, 0.2947], ["C", "2a", 0, 0.4139, 0.5835], ["C", "2b", 0.5, 0.0383, 0.3222], ["O", "2a", 0, 0.2436, 0.6702], ["O", "2b", 0.5, 0.1504, 0.881], ["O", "4c", 0.211, 0.4923, 0.041], ["O", "4c", 0.2884, 0.1372, 0.2967]], "relaxed_in": "r²SCAN", "starting_structure": "a calculated one from the Materials Project"}, "ground_state": {"method": "r²SCAN", "program": "our DFT code", "energy_above_hull_meV_per_atom": 3, "magnetic_order": "none"}, "notes_on_the_results": {"notes": ["Charges from +1 to −1 were calculated, in a supercell of 80 atoms whose images lie 10.5 Å apart. There, at one mean-value k-point, away from Γ, VASP relaxed eleven defect structures with PBEsol, and then, with r²SCAN, the best at each charge that the defect held. A relaxation stops, often at its first step in the second functional, once it is predicted to gain under 4 meV more in the first or 8 meV in the second, and that gain is counted. One that runs out of steps may have up to 50 meV left. The size correction (after Kumagai and Oba) uses a static permittivity of 6.3 to 9.4 by axis. Of three sites it is on the one that is lowest at a charge of −1, by 0.13 and 0.23 eV in PBEsol. Its other charges were started only there, and on another site its levels may differ. Of the four sites that O has, only three were calculated.", "Aligned by the mean electrostatic potential, HSE06's valence-band top lies 0.88 eV below r²SCAN's, and its conduction-band bottom 0.43 eV above r²SCAN's, whose gap is 5.48 eV with the supercell's settings. Unless it is said below, a deep level stays put while those edges move, so its depth changes by that edge's shift.", "At a charge of −1, it has 1 C at 1.29 Å, where O had 1 C at 1.30 Å. At a charge of 0, with one unpaired electron and 70% of the atoms' spin on one N, it has 1 C at 1.31 Å, where O had 1 C at 1.30 Å. At a charge of +1, it has 1 C at 1.30 Å, where O had 1 C at 1.30 Å.", "These energies put the crystal 3 meV per atom above its competing phases of other formulas, which is within the functional's error, so it is taken as level with them, which narrows the chemical potentials' range or fixes them.", "At a charge of 0 the defect can capture an electron from the conduction-band bottom, which frees 3.90 eV. The atoms then move, by 2.6 amu^½ Å in mass-weighted distance, and give 1.32 eV to phonons, so the emission peaks at 2.58 eV. Of that relaxation, 0.49 eV is the correction for the cell's size, mostly for the ions' polarisation beyond it. The motion and its forces are only those within the cell. By the forces that set off that motion, the phonons' mean energy is 92 meV, and so the Huang–Rhys factor is 14. That makes the band 0.82 eV wide at half its height in the cold, and 0.84 eV at 300 K. The two states' parabolas cross 1.3 eV up, which is the classical barrier to capture without light. Any error in HSE06's gap passes into these energies. Stiff modes rule the phonons' mean energy, so the Huang–Rhys factor is a lower bound. The electron is taken from its band's edge, though by this method it first traps itself in this crystal, by 1.77 eV, which would lower the zero-phonon line by as much. In our tests in GaN, this method's emission peaks were 0.15 to 0.9 eV too low.", "At a charge of +1, but for the move of the valence-band top to HSE06's, holes are bound hardly more deeply than in the perfect crystal, if at all, and may lie on the host. So that charge isn't counted. Whether a charge more positive than 0 is stable isn't known, since that turns on an energy that this method can't give.", "These numbers aren't settled, and are only for information. With the Fermi level at the valence-band top, the formation energy came out at 2.21 eV at a charge of +1. Counted from the valence-band top, the runs put the level (+1/0) at 0.32 eV.", "N₂ and O₂ are taken as no richer than at 1000 K and 1 bar, and all else is at 0 K. With the Fermi level less than 1.37 eV below the conduction-band bottom its energy is below zero, so it would form until it had pushed the Fermi level back.", "Only the nearest neighbours are listed, so longer bonds may be left out. HSE06 often makes so wide a gap too narrow, by a few tenths of an eV or, in the widest, by over 2 eV, so levels may lie further from one edge or both than is given, and one just inside the true gap may be missed. The edges' error also passes into the formation energies of charged states, and of those with a shallow or localised carrier."]}, "run_times": {"this_property": ["Our DFT code, r²SCAN single point (20 atoms, 54 k-points): 20 s on 4 vCPUs (AMD EPYC).", "Our DFT code, HSE06 single point with band energies (20 atoms, 24 k-points, bands at 2 k-points): 55 s on 16 vCPUs (AMD EPYC).", "Our DFT code, r²SCAN single point with band energies (20 atoms, 72 k-points, bands at 4 k-points): 20 s on 4 vCPUs (AMD EPYC).", "Our DFT code, r²SCAN DFPT Γ-point phonons, permittivity and Born charges with their ground state (20 atoms, 54 k-points, further k-points of its own for the field's response): 51 s on 16 vCPUs (AMD EPYC).", "pydefect, finite-size charge corrections, 12 runs: 2 s each on 4 vCPUs (AMD EPYC), summing to 24 s.", "Its runs, timed or not, include those on the perfect crystal, and any on an element, but not those behind its hull of competing phases."]}}